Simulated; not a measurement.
{"formula": "RbAgRhF6", "space_group": "P312", "property": "Bader charges", "method": {"name": "r²SCAN, with Bader's analysis of the density", "program": "our DFT code", "known_error": "In our tests on over 100 crystals, our DFT code's and VASP's mean charges of an element differed by 0.01 e in the median, and by about 0.3 e at most, in perchlorates, where our DFT code's match a calculation with all the electrons."}, "notes": ["A Bader charge is not an oxidation state: in a salt it's usually smaller, and in an alloy it also counts how the atoms share the space.", "Our own script averages the atoms' charges, and gives any maximum of the density on a bond between two like atoms of a non-metal or metalloid to those atoms.", "The remaining notes are on the crystal's structure and ground state.", "r²SCAN can choose the wrong magnetic order, or give one to a crystal that really has none."], "caution": "The crystal's structure or ground state is in some doubt; see the notes after the results.", "structure": {"cell": {"a": 5.913, "c": 5.621}, "sites": [["Rb", "1a", 0, 0, 0], ["Ag", "1d", "1/3", "2/3", 0.5], ["Rh", "1f", "2/3", "1/3", 0.5], ["F", "6l", 0.4005, 0.0601, 0.6923]], "relaxed_in": "r²SCAN", "starting_structure": "a calculated one from the Alexandria database"}, "values": {"mean_charges_e": {"Rb": 0.94, "Ag": 0.88, "Rh": 1.97, "F": -0.63}, "mean_basin_volumes_Å3": {"Rb": 27.6, "Ag": 20.7, "Rh": 10.7, "F": 16.2}}, "ground_state": {"method": "r²SCAN", "program": "our DFT code", "energy_above_hull_meV_per_atom": 34, "magnetic_order": "ferromagnetic", "kind_of_order_is_decided_in_this_method": false}, "notes_on_the_results": {"notes": ["The basins leave out 8% of the cell, where the density is under 0.001 electrons per bohr³.", "The remaining notes are on the crystal's structure and ground state.", "The magnetic order is undecided, since the lowest states are too close to rank with confidence.", "The Rh ions lie on a symmetry axis and, by a rough count from the net moment, may have their d level partly filled. Uniform strains that split it led to no clearly lower state, but no run started from a Jahn–Teller distortion that alternates from ion to ion. So r²SCAN could have missed a gap that needs such a distortion, or an order of the orbitals or charges.", "Without a U, the gap in r²SCAN of a compound with moments on an open d shell can be several times too narrow.", "The ground state leaves out spin–orbit coupling, which is strong on Rh, and can change or remove the moments, and with them the order and any gap."]}, "run_times": {"this_property": ["Our DFT code, r²SCAN single point with Bader charges (9 atoms, 648 k-points, spin-polarised): 36 s on 16 vCPUs (Intel Xeon)."]}}